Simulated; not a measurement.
{"formula": "TlBiGeS3", "space_group": "P2_1/m", "property": "orbital make-up of the electronic states", "method": {"name": "r²SCAN+rVV10, with Löwdin's projections of the states", "program": "our DFT code", "known_error": "In our tests on 61 crystals, our DFT code and VASP agreed within 0.05 eV on a centre and 1 point on a share nine times in ten, but another choice of orbitals often changes a share by 10 to 60% of itself, and typically moves a centre by 0.1 eV, or by 0.3 for an early metal's d and 0.7 for a metal's p."}, "notes": ["Our DFT code projects the states on free atoms' orbitals, made orthogonal by Löwdin's method, and our own script averages over energy, so counts and shares are approximate.", "A shell's centre is the mean energy of the middle 80% of its filled states, over all its element's atoms, and its marks are the means around their 10% and 90% points. Its count includes its share of the bonds, so a formally empty shell has one too.", "Energies are from the valence-band top, and states are counted down to −17 eV. A shell may have gaps between its marks, so its centre is a mean and needn't be a level. Weight in a distant band can pull a mark far out, and the centre too.", "The shares of the highest filled and the lowest empty state are means over any states that are degenerate with them. Those within 0.3 eV can differ, since a flatter band nearby can outweigh that state.", "The rest of the states lies in shells that aren't named, such as most elements' outer s, or in no orbital, as between the atoms.", "These states are calculated without spin–orbit coupling, which would split Bi 6p and Tl 6p, and could mix or swap the make-up of the band edges.", "The remaining notes are on the crystal's structure and ground state.", "The ground state's two gaps alone don't show whether spin–orbit coupling has inverted the bands.", "Without spin–orbit coupling, the gap in r²SCAN+rVV10 of a compound of Pb, Bi or Po can be far wider than the real one, as it is in PbTe and Bi₂Te₃.", "With spin–orbit coupling a gap in r²SCAN+rVV10 is usually too narrow, unless the bands are inverted, so it needn't be nearer the real one than the gap without."], "caution": "The crystal's structure or ground state is in some doubt; see the notes after the results.", "values": {"filled_shells": {"Tl 6s": {"electrons_per_atom": 1.9, "centre_eV": -5.03, "lower_mark_eV": -6.7, "upper_mark_eV": -1.8}, "Tl 6p": {"electrons_per_atom": 0.9, "centre_eV": null, "lower_mark_eV": null, "upper_mark_eV": -1.5}, "Bi 6s": {"electrons_per_atom": 2.0, "centre_eV": -10.33, "lower_mark_eV": -14.4, "upper_mark_eV": -2.5}, "Bi 6p": {"electrons_per_atom": 2.1, "centre_eV": null, "lower_mark_eV": null, "upper_mark_eV": -2.6}, "Ge 4s": {"electrons_per_atom": 1.6, "centre_eV": -7.44, "lower_mark_eV": -12.9, "upper_mark_eV": -1.0}, "Ge 4p": {"electrons_per_atom": 2.1, "centre_eV": null, "lower_mark_eV": null, "upper_mark_eV": -1.3}, "S 3p": {"electrons_per_atom": 4.6, "centre_eV": -2.9, "lower_mark_eV": -6.1, "upper_mark_eV": -1.1}}, "shares_within_0.3_eV_of_the_valence_band_top_percent": {"S 3p": 58, "Ge 4s": 22, "Ge 4p": 9, "Tl 6p": 3, "Tl 6s": 1, "Bi 6p": 1, "Bi 6s": 1, "the rest": 4}, "shares_within_0.3_eV_of_the_conduction_band_bottom_percent": {"Tl 6p": 39, "Bi 6p": 20, "Ge 4p": 11, "S 3p": 10, "Ge 4s": 2, "Tl 6s": 1, "the rest": 16}, "shares_of_the_highest_filled_state_percent": {"S 3p": 57, "Ge 4s": 26, "Ge 4p": 10, "Tl 6s": 2, "the rest": 4}, "shares_of_the_lowest_empty_state_percent": {"Tl 6p": 46, "Bi 6p": 25, "S 3p": 8, "Ge 4p": 2, "the rest": 18}}, "structure": {"cell": {"a": 9.006, "b": 3.847, "c": 9.229, "beta": 102.73}, "sites": [["Tl", "2e", 0.1807, 0.25, 0.1624], ["Bi", "2e", 0.1739, 0.25, 0.629], ["Ge", "2e", 0.5297, 0.25, 0.1186], ["S", "2e", 0.4947, 0.25, 0.7163], ["S", "2e", 0.7974, 0.25, 0.1448], ["S", "2e", 0.8618, 0.25, 0.5971]], "relaxed_in": "r²SCAN+rVV10", "starting_structure": "a calculated one from the Alexandria database"}, "ground_state": {"method": "r²SCAN+rVV10", "program": "our DFT code", "energy_above_hull_meV_per_atom": 75, "magnetic_order": "none"}, "notes_on_the_results": {"notes": ["Part of Tl 6p lies far down, among the s bands, which pull its lower mark down to −13.6 eV, and can pull its centre too, which comes out at −5.22 eV, so neither is given as a value.", "Part of Bi 6p lies far down, among the s bands, which pull its lower mark down to −13.1 eV, and can pull its centre too, which comes out at −5.02 eV, so neither is given as a value.", "Part of Ge 4p lies far down, among the s bands, which pull its lower mark down to −12.8 eV, and can pull its centre too, which comes out at −4.72 eV, so neither is given as a value.", "The remaining notes are on the crystal's structure and ground state.", "The crystal's relaxation moved far from the starting structure.", "The crystal's strongest bonds, judged by their lengths, formed layers before its relaxation, and now form a three-dimensional network."]}, "run_times": {"this_property": ["Our DFT code, r²SCAN+rVV10 single point with density of states (12 atoms, 63 k-points, 630-point k-mesh for the density of states): 45 s on 16 vCPUs (Intel Xeon)."]}}